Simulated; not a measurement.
{"formula": "C10H18Cu2N4O10", "space_group": "P-1", "property": "surface energy and band edges", "of": {"face": "(0 1 -1)", "termination": "H, with H at 0.11 Å, half a plane of H at 0.23 Å and N at 0.71 Å beneath it as cut"}, "method": {"name": "r²SCAN+rVV10 on a slab, with HSE06 for the band edges that are marked so", "program": "dft", "known_error": "Magnets with a gap are untested, and on ten faces of other crystals ionisation energies were on average 0.8 eV too low in r²SCAN and 0.4 eV off in HSE06, and up to 1.7 and 1.1 too low."}, "notes": ["The slab was started in the crystal's magnetic order, and no other was tried at the face.", "Layers, chains or molecules can stay where the learned potential left them, with forces under the limit, so the outer atoms' moves are unsure.", "The moments are sizes, for each element's outermost atoms, however deep those lie. Each is within a sphere whose radius is about 0.4 of its atom's shortest bond, so a change in that bond at the face changes the value by that alone.", "The cut isn't flat, but goes round some atoms.", "The cut breaks 2.7 Cu–O (2.32 Å) bonds per nm², besides 10.9 H···O (1.81 to 2.22 Å) hydrogen bonds, for the two new faces together.", "The slab's atoms weren't shaken in DFT, so any distortion that orders the orbitals at the face may have been missed. In our tests with a U on six faces whose ions have a choice of orbitals, shaking lowered two surface energies, by 12 and 23%.", "The slab is bare and stoichiometric. A learned potential (PET-OMat) chose its cut and starting positions, from which r²SCAN+rVV10 relaxed it, with its middle held. A reconstruction may have been missed.", "The remaining notes are on the crystal's structure and ground state.", "r²SCAN binds monovalent Cu in oxides too weakly against divalent Cu and the metal, by about 0.1 eV for each Cu atom in our test against measurement. So it makes Cu₂O unstable against CuO and Cu, though the real one is stable.", "Without a U, the gap in r²SCAN+rVV10 of a compound with moments on an open d shell can be several times too narrow.", "r²SCAN+rVV10 can choose the wrong magnetic order, or give one to a crystal that really has none."], "caution": "Some of these results are doubtful; see the notes after them.", "values": {"surface_energy_J_per_m2": 0.25, "ionisation_energy_eV": 5.04, "electron_affinity_eV": 3.29, "ionisation_energy_hse06_eV": 6.17, "electron_affinity_hse06_eV": 2.28, "gap_at_face_eV": 1.75, "tensile_surface_stress_averaged_over_directions_N_per_m": -0.1, "outer_atoms_move_out_from_slab_middle_A": {"H": -0.79}, "moment_within_spheres_of_topmost_atoms_μB": {"Cu": 0.64}, "their_moment_within_spheres_in_the_crystal_μB": {"Cu": 0.66}}, "structure": {"cell": {"a": 7.155, "b": 7.398, "c": 7.615, "alpha": 89.85, "beta": 77.56, "gamma": 81.79}, "sites": [["N", "2i", 0.0285, 0.2723, 0.1826], ["N", "2i", 0.382, 0.6568, 0.8007], ["H", "2i", -0.0376, 0.2915, 0.3154], ["H", "2i", 0.082, 0.3891, 0.1419], ["H", "2i", 0.1406, 0.1674, 0.1645], ["H", "2i", 0.1512, 0.6153, 0.3798], ["H", "2i", 0.1807, 0.0276, 0.4223], ["H", "2i", 0.1982, 0.4809, 0.5256], ["H", "2i", 0.3861, 0.6733, 0.6671], ["H", "2i", 0.385, 0.5199, 0.8235], ["H", "2i", 0.5043, 0.6901, 0.8322], ["Cu", "2i", 0.1545, 0.7974, 0.9605], ["C", "2i", 0.1571, 0.1885, 0.7374], ["C", "2i", 0.3214, 0.0183, 0.4559], ["C", "2i", 0.339, 0.0963, 0.6163], ["C", "2i", 0.4545, 0.8364, 0.1676], ["C", "2i", 0.4804, 0.9223, 0.3379], ["O", "2i", 0.0811, 0.3429, 0.7016], ["O", "2i", 0.0829, 0.0923, 0.8643], ["O", "2i", 0.241, 0.586, 0.4586], ["O", "2i", 0.2918, 0.8916, 0.1273], ["O", "2i", 0.4135, 0.278, 0.9185]], "relaxed_in": "r²SCAN+rVV10", "starting_structure": "a measured one from the Crystallography Open Database", "slab": {"atoms": 176, "thickness_A": 21.2, "surface_cell": {"a": 7.15, "b": 10.63, "gamma": 104.7}}}, "ground_state": {"method": "r²SCAN+rVV10", "program": "dft", "energy_above_hull_meV_per_atom": 117, "magnetic_order": "ferromagnetic", "kind_of_order_is_decided_in_this_method": false}, "notes_on_the_results": {"notes": ["Relaxing moves H atoms by up to 1.3 Å, so the values are of a face that has rearranged, and may no longer end as it was cut.", "Another cut of this face gives 0.23 J/m².", "The remaining notes are on the crystal's structure and ground state.", "The magnetic order is undecided, since the lowest states are too close to rank with confidence.", "The gap depends on the order: in r²SCAN+rVV10 and on the same k-points, another state, with opposed spins and no net moment, has a gap that is 0.09 eV wider."]}, "run_times": {"this_property": ["The learned potential PET-OMat, first guess at the structure, which DFT may not use (44 atoms): 26 s on 4 vCPUs (AMD EPYC).", "The learned potential PET-OMat, screening and relaxations of candidate slabs, 4 runs: from 4.8 min (at most 96 atoms, 1 face) to 24 min (at most 200 atoms, 9 faces) on 16 vCPUs, summing to 44 min.", "r²SCAN+rVV10 relaxation in a fixed cell, 10 runs (spin-polarised, cell with vacuum): from 76 s (88 atoms, 9 k-points, 10 steps) to 3.5 min (176 atoms, 6 k-points, 13 steps) on 16 vCPUs (AMD EPYC), summing to 22 min.", "r²SCAN+rVV10 single point, 18 runs (spin-polarised): from 10 s (44 atoms, 36 k-points) to 83 s (176 atoms, 6 k-points, cell with vacuum) on 16 vCPUs (AMD EPYC), summing to 12 min.", "r²SCAN+rVV10 single point with band energies, 6 runs (spin-polarised): from 14 s (44 atoms, 3×3×3 k-mesh, bands at 1 k-point) to 3.1 min (176 atoms, 6 k-points, bands at 17 k-points, cell with vacuum) on 16 vCPUs (AMD EPYC), summing to 12 min.", "HSE06 single point with band energies (44 atoms, 3×3×3 k-mesh, bands at 3 k-points, spin-polarised): 56 s on 16 vCPUs (AMD EPYC).", "HSE06 single point, 5 runs (4 k-points, spin-polarised, cell with vacuum): from 1.7 min (88 atoms) to 4.3 min (132 atoms) on 16 vCPUs (AMD EPYC), summing to 14 min.", "Together these used 28 vCPU-hours.", "These runs were for 5 cuts of its faces together."]}}